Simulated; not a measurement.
{"formula": "Sr2AlV11O22", "space_group": "Amm2", "property": "magnetic ground state among collinear orders", "method": {"name": "r²SCAN+U (U = 1 eV on V)", "program": "dft", "known_error": "On oxides and halides with a U in our tests, it told rightly whether a magnet has a net moment or is an antiferromagnet in 158 of 184, missed measured ordered moments by 0.3 μB on average, and gave an order to 10 of 11 that really have none. Its competing phases and elements may have used any of our builds. Put on one zero, their energies agreed within 0.13 meV per atom in nine of ten, but about one magnetic run in fifty ended in another state."}, "notes": ["The moments are spins alone, and a site's is that within a sphere whose radius is about 0.4 of its atom's shortest bond.", "A label such as V1 counts that element's sites, in the structure's order.", "In our tests on oxides, the gap in r²SCAN with a U missed measured ones by 0.5 eV on average, and was about as often too wide as too narrow."], "caution": "Some of these results are doubtful; see the notes after them.", "structure": {"cell": {"a": 13.135, "b": 5.747, "c": 10.077}, "sites": [["Sr", "2a", 0, 0, -0.0018], ["Sr", "2b", 0.5, 0, 0.3363], ["Al", "2a", 0, 0, 0.3339], ["V", "2b", 0.5, 0, 0.0007], ["V", "4c", 0.0996, 0, 0.6639], ["V", "4c", 0.2486, 0, 0.1676], ["V", "4c", 0.3963, 0, 0.6702], ["V", "8f", 0.2487, 0.2498, 0.4172], ["O", "2a", 0, 0, 0.5076], ["O", "2b", 0.5, 0, 0.8194], ["O", "4c", 0.1621, 0, 0.3382], ["O", "4c", 0.1705, 0, 0.8413], ["O", "4c", 0.3278, 0, 0.4925], ["O", "4c", 0.3345, 0, -0.0042], ["O", "4d", 0, 0.2334, 0.7448], ["O", "4e", 0.5, 0.2206, 0.5936], ["O", "8f", 0.1688, 0.2416, 0.0787], ["O", "8f", 0.3303, 0.2398, 0.2564]], "relaxed_in": "r²SCAN+U (U = 1 eV on V)", "starting_structure": "a calculated one from the Materials Project"}, "values": {"magnetic_order": "antiferromagnetic", "kind_of_order_is_decided_in_this_method": true, "net_moment_μB_per_formula_unit": 0.0, "site_moments_μB": {"V1": [1.41, -1.41], "V2": [1.41, -1.41], "V5": [1.05, -1.05], "V4": [1.42, -1.42], "V3": [1.41, -1.41], "O8": [0.04, -0.04], "O9": [0.05, -0.05], "O10": [0.04, -0.04], "O4": [0.03, -0.03], "O5": [0.04, -0.04]}, "list_of_orders": [{"order": "the ground state's order (spins opposed in all of the V2–V2 pairs at 2.66 Å, none of the V4–V4 pairs at 2.72 Å, none of the V3–V5 pairs at 2.90 Å and none of the V1–V4 pairs at 3.60 Å)", "energy_meV_per_magnetic_atom": -0.7}, {"order": "parallel spins", "energy_meV_per_magnetic_atom": 0}, {"order": "spins opposed in all of the V2–V2 pairs at 2.66 Å, none of the V4–V4 pairs at 2.72 Å, all of the V3–V5 pairs at 2.90 Å and none of the V1–V4 pairs at 3.60 Å", "energy_meV_per_magnetic_atom": 5.0}]}, "ground_state": {"method": "r²SCAN+U", "program": "dft", "energy_above_hull_meV_per_atom": 15}, "notes_on_the_results": {"notes": ["By their coarse meshes of k-points, the list's energies can be several meV off.", "The crystal's structure is within 0.1 Å of space group P-6m2.", "Spins are opposed in all of the V2–V2 pairs at 2.62 Å and in none of the V4–V4 pairs at 2.72 Å.", "This is the lowest state found from 46 collinear starts. The list's distances and energies, per V, are from rougher runs with fewer k-points, on the structure relaxed from parallel spins. With the two compared states relaxed and with the full k-points, this state lies 1.6 meV per V below parallel spins. The list leaves out further states, from +5.7 up. In the list, the state at +5.0 is a metal.", "The electrons with a U may settle in several states, and this is the lowest that a search found in this cell. The orbitals with a U have less symmetry than the starting structure, and the atoms were free to follow. A run that starts from free atoms' orbitals, with high parallel spins, ends instead in a metal. That lies 3 meV per atom above the lowest state that a search of the orbitals finds, with both on a starting guess that a learned potential had relaxed and DFT hadn't."]}}